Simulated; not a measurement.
{"formula": "CaAl2C2", "space_group": "P-3m1", "property": "shifts of the vibrations at Γ with pressure", "method": {"name": "harmonic modes at Γ, from force constants by perturbation theory in r²SCAN, in cells with 2% less and more volume, with the shape and atoms relaxed", "program": "The DFT code, with our own scripts for the modes and their slopes", "known_error": "In our tests on 14 insulators without moments, half of 62 measured slopes, all under 10 cm⁻¹ per GPa, were met within 0.4, and nine in ten within 1.1."}, "notes": ["A Grüneisen parameter is −d ln ν/d ln V, and a slope is that times the frequency over the bulk modulus, both at zero pressure and 0 K.", "Polar modes are taken at their transverse frequencies.", "In our tests, two codes' Grüneisen parameters differed by up to 0.15 for lines above 170 cm⁻¹, and mostly by up to 0.4 for those from 90 to 150, and none under 90 was compared.", "The remaining notes are on the crystal's structure and ground state.", "The gap in r²SCAN is typically 20 to 30% too narrow, by our tests."], "structure": {"cell": {"a": 3.461, "c": 6.248}, "sites": [["Ca", "1a", 0, 0, 0], ["Al", "2d", "1/3", "2/3", 0.3651], ["C", "2d", "1/3", "2/3", 0.7108]], "relaxed_in": "r²SCAN", "starting_structure": "a calculated one from the Open Quantum Materials Database"}, "values": {"highest_mode_slope_cm-1_per_GPa": 6.1, "highest_mode_gruneisen_parameter": 1.35, "least_gruneisen_parameter_of_modes_from_50_cm-1": 0.64, "modes": [{"frequency_cm-1": 202, "symmetry": "Eu", "allowed_in": "infrared", "gruneisen_parameter": 1.95, "slope_cm-1_per_GPa": 3.0, "kinetic_energy_and_motion": "Ca 66%, Al 25%"}, {"frequency_cm-1": 287, "symmetry": "A2u", "allowed_in": "infrared", "gruneisen_parameter": 2.55, "slope_cm-1_per_GPa": 5.6, "kinetic_energy_and_motion": "Ca 56%, C 38%"}, {"frequency_cm-1": 306, "symmetry": "Eg", "allowed_in": "Raman", "gruneisen_parameter": 0.83, "slope_cm-1_per_GPa": 1.9, "kinetic_energy_and_motion": "Al 71%, C 29%"}, {"frequency_cm-1": 402, "symmetry": "A1g", "allowed_in": "Raman", "gruneisen_parameter": 1.16, "slope_cm-1_per_GPa": 3.5, "kinetic_energy_and_motion": "Al 92%"}, {"frequency_cm-1": 515, "symmetry": "A2u", "allowed_in": "infrared", "gruneisen_parameter": 0.64, "slope_cm-1_per_GPa": 2.5, "kinetic_energy_and_motion": "Al 49%, C 41%; stretches Al–C"}, {"frequency_cm-1": 585, "symmetry": "A1g", "allowed_in": "Raman", "gruneisen_parameter": 0.93, "slope_cm-1_per_GPa": 4.1, "kinetic_energy_and_motion": "C 92%"}, {"frequency_cm-1": 588, "symmetry": "Eg", "allowed_in": "Raman", "gruneisen_parameter": 1.44, "slope_cm-1_per_GPa": 6.4, "kinetic_energy_and_motion": "C 71%, Al 29%; stretches Al–C"}, {"frequency_cm-1": 596, "symmetry": "Eu", "allowed_in": "infrared", "gruneisen_parameter": 1.35, "slope_cm-1_per_GPa": 6.1, "kinetic_energy_and_motion": "C 71%, Al 29%; stretches Al–C"}], "bulk_modulus_GPa": 132, "percent_change_of_axes_for_1_percent_of_volume": {"a": 0.3, "c": 0.39}}, "ground_state": {"method": "r²SCAN", "program": "dft", "energy_above_hull_meV_per_atom": 0, "magnetic_order": "none"}, "notes_on_the_results": {"notes": ["A separate calculation of its harmonic spectrum, by frozen waves, found no imaginary mode at its own wavevectors."]}, "run_times": {"this_property": ["r²SCAN relaxation in a fixed cell, 5 runs (5 atoms, 726 k-points): from 6 s (1 step) to 12 s (4 steps) on 4 vCPUs (AMD EPYC), summing to 45 s.", "r²SCAN DFPT Γ-point phonons with their ground state, 3 runs (5 atoms, 288 k-points): 7 to 8 s each on 16 vCPUs, summing to 22 s.", "Together these used 8.9 vCPU-minutes."]}}